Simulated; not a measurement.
{"formula": "Ca3Pt2As3", "space_group": "Cmcm", "property": "Bader charges", "method": {"name": "r²SCAN, with Bader's analysis of the density", "program": "our DFT code", "known_error": "In our tests on over 100 crystals, our DFT code's and VASP's mean charges of an element differed by 0.01 e in the median, and by about 0.3 e at most, in perchlorates, where our DFT code's match a calculation with all the electrons."}, "notes": ["Sites are numbered by element in the order of the structure's list, and are given only where an element's atoms differ by 0.05 e or more.", "A Bader charge is not an oxidation state: in a salt it's usually smaller, and in an alloy it also counts how the atoms share the space.", "Our own script averages the atoms' charges, and gives any maximum of the density on a bond between two like atoms of a non-metal or metalloid to those atoms.", "Electrons between the atoms, as in an electride, count as an atom's unless the density has a maximum there.", "The values leave out spin–orbit coupling."], "structure": {"cell": {"a": 4.291, "b": 10.787, "c": 15.134}, "sites": [["Ca", "4c", 0, 0.0832, 0.25], ["Ca", "8f", 0, 0.3656, 0.098], ["Pt", "8f", 0, 0.3512, 0.6175], ["As", "4c", 0, 0.7929, 0.25], ["As", "8f", 0, 0.0925, 0.0492]], "relaxed_in": "r²SCAN", "starting_structure": "a calculated one from the Alexandria database"}, "values": {"mean_charges_e": {"Ca": 1.44, "Pt": -1.06, "As": -0.73}, "charges_of_unlike_sites_e": {"As1": -1.08, "As2": -0.55}, "mean_basin_volumes_Å3": {"Ca": 13.8, "Pt": 27.2, "As": 26.5}}, "ground_state": {"method": "r²SCAN", "program": "our DFT code", "energy_above_hull_meV_per_atom": 35, "magnetic_order": "none"}, "run_times": {"this_property": ["Our DFT code, r²SCAN single point with Bader charges (16 atoms, 288 k-points): 21 s on 16 vCPUs (AMD EPYC)."]}}